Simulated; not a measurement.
{"formula": "C12H18Br4", "space_group": "Cc", "property": "relaxed structure and formation energy", "method": {"name": "r²SCAN+rVV10", "program": "dft", "known_error": "On molecular and organic crystals with hydrogen in our tests, none with a Hubbard U, it put 14 formation energies 0.1 eV per atom below their measured enthalpies, and made volumes 5% too small, on average. Its competing phases and elements may have used any of our builds. Put on one zero, their energies agreed within 0.13 meV per atom in nine of ten, but about one magnetic run in fifty ended in another state."}, "notes": ["The hull is built from a list of measured and predicted phases of these elements, in the same method. Most of those were relaxed by a learned potential and then loosely by DFT, which in a few left the potential's cell as it was.", "The formation energy leaves out zero-point energy, which matters with so much hydrogen.", "The cohesive energy is relative to free atoms, and not to free molecules.", "An organic compound can lie far above the hull and still keep, since its bonds change only over high barriers.", "The groups are judged by their atoms' distances, and leave out bonds to metals.", "A label such as C1 counts that element's sites, in the structure's order.", "The formation energy is relative to graphite, H₂ molecules and solid Br₂.", "Our list of phases has no other structure of this formula, so none was compared.", "In a crystal of molecules, the gap in r²SCAN+rVV10 was typically 35 to 45% narrower than by G₀W₀ in our tests."], "values": {"formation_energy_eV_per_atom": -0.106, "energy_above_hull_meV_per_atom": 88, "cohesive_energy_eV_per_atom": 4.24, "band_gap_eV": 4.4, "gap_is_direct": false, "least_direct_gap_eV": 4.42, "density_g_per_cm3": 2.19, "volume_Å3_per_atom": 10.74, "magnetic_order": "none", "covalent_groups_of_non_metals_per_formula_unit": {"C12H18Br4": 1}, "dimensions_of_bonding": 0, "is_polar": true, "nearest_neighbours_Å": {"C–H": 1.09, "C–Br": 1.98}, "neighbours": {"C1, C5, C7 and C12": "1 H at 1.09 Å, 2 C at 1.51 to 1.53 Å (C–C–C 116°) and 1 Br at 1.98 to 2.00 Å", "C2, C3, C8, C9, C10 and C11": "2 H at 1.09 to 1.10 Å (105 to 107° apart) and 2 C at 1.50 to 1.54 Å (C–C–C 112 to 116°)", "C4 and C6": "1 H at 1.09 Å and 2 C (1 at 1.33 and 1 at 1.50 Å) (C–C–C 124 to 126°)", "H1, H2, H3, H4, H5, H6, H7, H8, H9, H10, H11, H12, H13, H14, H15, H16, H17 and H18": "1 C at 1.09 to 1.10 Å", "Br1, Br2, Br3 and Br4": "1 C at 1.98 to 2.00 Å"}, "lowest_mixture_of_other_formulas": [{"formula": "CH4", "space_group": "I-43m", "share_of_atoms": 0.515, "formation_energy_eV_per_atom": -0.258, "structure_is_from": "the Materials Project"}, {"formula": "C", "share_of_atoms": 0.25}, {"formula": "HBr", "space_group": "Cmc2_1", "share_of_atoms": 0.235, "formation_energy_eV_per_atom": -0.264, "structure_is_from": "the Materials Project"}], "energy_above_that_mixture_meV_per_atom": 88}, "structure": {"cell": {"a": 6.545, "b": 31.113, "c": 7.548, "beta": 108.2}, "sites": [["C", "4a", 0, 0.0491, 0], ["C", "4a", 0.0085, 0.0815, 0.685], ["C", "4a", 0.1967, 0.1051, 0.2447], ["C", "4a", 0.2086, 0.1086, 0.7373], ["C", "4a", 0.2106, 0.0658, 0.1306], ["C", "4a", 0.2081, 0.1514, 0.7276], ["C", "4a", 0.3346, 0.1904, 0.0943], ["C", "4a", 0.3914, 0.2121, 0.9366], ["C", "4a", 0.3915, 0.4221, 0.3332], ["C", "4a", 0.4026, 0.1796, 0.7861], ["C", "4a", 0.4097, 0.1286, 0.3313], ["C", "4a", 0.4786, 0.1535, 0.1872], ["H", "4a", 0.0342, 0.3948, 0.899], ["H", "4a", 0.021, 0.017, 0.9513], ["H", "4a", 0.0443, 0.2709, 0.4905], ["H", "4a", 0.0487, 0.34, 0.3345], ["H", "4a", 0.0436, 0.0492, 0.6457], ["H", "4a", 0.0539, 0.1681, 0.6786], ["H", "4a", 0.0766, 0.1268, 0.1556], ["H", "4a", 0.1312, 0.0956, 0.3552], ["H", "4a", 0.1702, 0.1782, 0.043], ["H", "4a", 0.2333, 0.4362, 0.2646], ["H", "4a", 0.2682, 0.2361, 0.8747], ["H", "4a", 0.3184, 0.0707, 0.0474], ["H", "4a", 0.3629, 0.0918, 0.784], ["H", "4a", 0.3642, 0.3899, 0.3804], ["H", "4a", 0.3941, 0.1505, 0.4391], ["H", "4a", 0.3921, 0.4044, 0.0615], ["H", "4a", 0.4161, 0.1984, 0.6675], ["H", "4a", 0.4901, 0.132, 0.0766], ["Br", "4a", 0.2785, 0.3263, 0.7948], ["Br", "4a", 0.2901, 0.46, 0.6397], ["Br", "4a", 0.3119, 0.2344, 0.2777], ["Br", "4a", 0.3645, 0.02, 0.3069]], "relaxed_in": "r²SCAN+rVV10", "before_relaxation": {"source": "a measured one from the Crystallography Open Database", "space_group": "Cc", "cell": {"a": 6.574, "b": 31.53, "c": 7.667, "beta": 108.03}, "sites": [["C", "4a", 0, 0.0497, 0], ["C", "4a", 0.0077, 0.0815, 0.689], ["C", "4a", 0.1955, 0.1058, 0.2447], ["C", "4a", 0.2059, 0.1085, 0.7415], ["C", "4a", 0.2101, 0.0662, 0.1307], ["C", "4a", 0.211, 0.1509, 0.7334], ["C", "4a", 0.3353, 0.1911, 0.1003], ["C", "4a", 0.3928, 0.211, 0.9399], ["C", "4a", 0.3933, 0.4224, 0.3387], ["C", "4a", 0.4033, 0.179, 0.7909], ["C", "4a", 0.4055, 0.129, 0.3324], ["C", "4a", 0.473, 0.1535, 0.1883], ["H", "4a", 0.0158, 0.3913, 0.8924], ["H", "4a", 0.0292, 0.0223, 0.9522], ["H", "4a", 0.0305, 0.2751, 0.4869], ["H", "4a", 0.0305, 0.3384, 0.3373], ["H", "4a", 0.0458, 0.0533, 0.6594], ["H", "4a", 0.0796, 0.1644, 0.6867], ["H", "4a", 0.0951, 0.1255, 0.1659], ["H", "4a", 0.1372, 0.0972, 0.3411], ["H", "4a", 0.1909, 0.1796, 0.0468], ["H", "4a", 0.2499, 0.4331, 0.2808], ["H", "4a", 0.2875, 0.2326, 0.8841], ["H", "4a", 0.3017, 0.0737, 0.056], ["H", "4a", 0.3366, 0.0946, 0.7833], ["H", "4a", 0.3795, 0.3941, 0.3842], ["H", "4a", 0.3885, 0.1485, 0.4248], ["H", "4a", 0.4073, 0.4068, 0.0787], ["H", "4a", 0.4149, 0.1943, 0.6847], ["H", "4a", 0.4735, 0.1335, 0.0903], ["Br", "4a", 0.2717, 0.3261, 0.801], ["Br", "4a", 0.2935, 0.4602, 0.6375], ["Br", "4a", 0.3095, 0.2335, 0.2732], ["Br", "4a", 0.3616, 0.0214, 0.305]]}}, "measured": ["Measured at an unlisted temperature: a = 6.574 Å, b = 31.530 Å, c = 7.667 Å and β = 108.03° (Smith et al., Organic & biomolecular chemistry, 2005; COD 7150112). The relaxed volume is 3.4% smaller. In the measured cell, the relaxed fractional coordinates put every atom but H within 0.06 Å of its measured place, and every H within 0.21 Å. A measured place of H is often rough, above all where it was found with X-rays, which hardly see H and put it too near the atom that it is bonded to."], "notes_on_the_results": {"notes": ["DFT reaches this structure both by itself and after a learned potential has taken the relaxation's first steps. No distortion of lower symmetry was looked for, except any that an order of spins or orbitals brings, so the crystal may be unstable against one.", "The strongest bonds, judged by their lengths, form separate C₁₂H₁₈Br₄ groups, and the shortest contact between those is H–H at 2.25 Å. Between atoms other than H it is Br–Br at 3.45 Å.", "No moments survive from a start with parallel spins.", "The band gap is indirect, from the zone-boundary point k = (0.5, 0.5, −0.5) to the zone-boundary point k = (0, 1, 0.5). The least direct gap lies at the zone-boundary point k = (0, 1, 0.5). Here k is in the reciprocal axes of the conventional cell."]}, "run_times": {"relaxation_and_ground_state": ["The learned potential PET-MAD, first guess at the structure, which DFT may not use (68 atoms): 46 s on 4 vCPUs (AMD EPYC).", "r²SCAN+rVV10 single point, 2 runs (68 atoms, 15 k-points, spin-polarised): 20 to 23 s each on 16 vCPUs.", "r²SCAN+rVV10 relaxation, 4 runs (68 atoms): from 19 s (10 k-points, 6 steps) to 34 s (15 k-points, 11 steps) on 16 vCPUs, summing to 1.8 min.", "r²SCAN+rVV10 single point with band energies, 2 runs (68 atoms, 15 k-points): 16 s (bands at 13 k-points) and 26 s (bands at 35 k-points) on 16 vCPUs (AMD EPYC).", "Together these used 54 vCPU-minutes."]}}